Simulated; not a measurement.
{"formula": "KAu(NO3)4", "space_group": "P2_1/c", "property": "spin–orbit splittings at the band edges", "method": {"name": "r²SCAN with spin–orbit coupling", "program": "dft", "known_error": "In our tests on 11 semiconductors with no atom heavier than tellurium, r²SCAN's split-off energies were typically 5% under the measured ones (in Carrier and Wei, arXiv:cond-mat/0403409), while its gaps are usually too narrow, and its spin splittings have had only one test against measurement (Sakano et al., arXiv:1205.3005)."}, "notes": ["The bands, and so the gap, were made self-consistent with spin–orbit coupling, with no atom moved.", "The crystal has an inversion, which with time reversal keeps every level twofold, so no band's spins are split.", "Coordinates of k are in the reciprocal axes of the conventional cell.", "The remaining notes are on the crystal's structure and ground state.", "In our tests on compounds of Rh, Ir, Pd, Pt or Au with oxygen or a halogen, the gap in r²SCAN was typically 30 to 50% narrower than HSE06's, which may itself be too wide."], "values": {"r²SCAN_gap_without_the_coupling_eV": 2.6, "r²SCAN_gap_with_the_coupling_eV": 2.62, "valence_top_at": "zone-boundary point k = (0.5, 0, 0)", "conduction_bottom_at": "near k = (0.46, 0.25, −0.5)", "valence_spin_splitting_meV": 0, "valence_spin_splitting_coefficient_α_eV_Å": 0, "conduction_spin_splitting_meV": 0, "conduction_spin_splitting_coefficient_α_eV_Å": 0}, "structure": {"cell": {"a": 8.496, "b": 7.068, "c": 10.087, "beta": 120.51}, "sites": [["K", "2a", 0, 0, 0], ["Au", "2d", 0.5, 0, 0.5], ["N", "4e", 0.198, 0.246, 0.336], ["N", "4e", 0.3329, 0.6078, 0.1723], ["O", "4e", 0.0669, 0.1898, 0.7213], ["O", "4e", 0.2331, 0.706, 0.1975], ["O", "4e", 0.2546, 0.2051, 0.9685], ["O", "4e", 0.2851, 0.1064, 0.309], ["O", "4e", 0.3282, 0.6508, 0.0401], ["O", "4e", 0.4304, 0.0199, 0.7519]], "relaxed_in": "r²SCAN", "starting_structure": "a calculated one from the Materials Project"}, "ground_state": {"method": "r²SCAN", "program": "dft", "energy_above_hull_meV_per_atom": 0, "magnetic_order": "none"}, "notes_on_the_results": {"notes": ["Without the coupling, the valence edge at the zone-boundary point k = (0.5, 0, 0) has three levels within 159 meV. With it, the second pair of levels there lies 75 meV lower than the first, and the third 190 meV lower. The closest fit to one threefold level has a split-off energy of 96 meV. That doesn't count as a value, since without the coupling another level lies only 87 meV beyond them, and may be among those pairs.", "Without the coupling, the conduction edge isn't a threefold level that lies clear of the other bands, so it gets no split-off energy."]}, "run_times": {"this_property": ["r²SCAN+SOC single point with band energies (36 atoms, 24 k-points, with a search for the band edges over many further k-points): 40 s on 16 vCPUs (AMD EPYC)."]}}